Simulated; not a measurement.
{"formula": "La2Ni2Al", "space_group": "Immm", "property": "optical response and colour of a metal", "method": {"name": "r²SCAN", "program": "dft", "known_error": "In our tests on 21 metals, its reflectance near 633 nm missed the measured one by 4 percentage points in the median, but by 19 to 28 in copper, TiN and AuAl₂, and in an earlier test by 38 in VN."}, "notes": ["The spectrum is that of independent particles, without local fields or spin–orbit coupling. The free electrons' damping isn't calculated, but taken as 0.1 eV. The transitions between bands are smeared by 0.1 eV, and their lifetimes, which would smooth peaks and dips, are left out.", "A reflectance is a flat surface's at normal incidence, and the colour is that of its mirror reflection in daylight. They and ε are means over polarisations. The film is free-standing and has that mean ε, and the sunlight is AM1.5G. The sphere is far smaller than the wavelength, and a value for a range is a mean over photon energy.", "r²SCAN misplaces the f levels of La, so the transitions from or to them are unreliable.", "The lowest plasmon is taken as the first energy at which ε₁ rises through zero with an ε₂ under 2, or under 5 if that zero is sharp. The strongest peak of energy loss can lie far higher. Over 8 eV ε₁ often grazes zero, so the plasmon can be many eV wide, and another zero could have counted. Its energy hasn't been tested against measurement."], "caution": "The crystal's structure or ground state is in some doubt; see the notes after the results.", "values": {"unscreened_plasma_energy_of_free_electrons_eV": 3.47, "polarisation_of_plasmon_and_onset": "none, as they are those of the mean ε", "lowest_plasmon_eV": 12.25, "interband_onset_eV": null, "reflectance_percent": {"450 nm": 57, "550 nm": 55, "633 nm": 58, "650 nm": 59}, "permittivity_at_633_nm": {"ε1": -3.2, "ε2": 23}, "interband_ε2": {"0.5 eV": 64, "0.75 eV": 52, "1 eV": 40, "1.25 eV": 33, "1.5 eV": 29, "2 eV": 22, "3 eV": 14, "5 eV": 5.1}, "plasmonic_quality_−ε1/ε2_at_633_nm": 0.14, "colour_CIELAB": {"L*": 80, "a*": 1, "b*": 0, "C*": 1}, "sunlight_absorbed_by_an_opaque_piece_percent": 39, "daylight_through_a_10_nm_film_percent": 22, "width_of_hyperbolic_range_eV": 0.0, "absorption_of_a_small_sphere_in_water_um2_per_um3": {"400 to 700 nm": 15, "700 to 1350 nm": 4.5}, "mean_interband_ε2_from_800_to_2500_nm": 42}, "structure": {"cell": {"a": 4.335, "b": 5.546, "c": 8.673}, "sites": [["La", "4i", 0, 0, 0.2998], ["Ni", "4g", 0, 0.2499, 0], ["Al", "2b", 0, 0.5, 0.5]], "relaxed_in": "r²SCAN", "starting_structure": "a calculated one from the Alexandria database"}, "ground_state": {"method": "r²SCAN", "program": "dft", "energy_above_hull_meV_per_atom": 24, "magnetic_order": "none"}, "notes_on_the_results": {"notes": ["The free electrons' plasma energy is 3.47 eV (3.5 along a, 3.5 along b and 3.4 along c). With the transitions between bands, the lowest plasmon lies at 12.25 eV, where the mean ε₁ rises through zero and ε₂, with the free electrons' part, is 0.63.", "The mean ε₂ of the transitions between bands is already over 1 at 0.3 eV, the lowest energy that is looked at, so no onset is given. A clear window, in which it stays under 1 just above the plasmon, is looked for only where the plasmon lies under 5 eV.", "At 633 nm, depending on the polarisation, it reflects 54% along a, 61% along b and 60% along c, a contrast of 7 points.", "The absorption of a small sphere of it in water has no strong, clear peak between 0.5 and 5 eV, but rises to 108 μm² per μm³ by 5 eV. The sphere's plasmon needs ε₁ near −3.5 and a small ε₂.", "From 0.47 eV to 1.44 eV, ε₁ is negative for one polarisation and positive for another, and that is the widest of several such stretches. But to count as hyperbolic it has to be larger in size than ε₂ in both, and no such range is 0.05 eV wide. Within that stretch it comes nearest at 0.72 eV, where ε is −12 + 64i along a, −14 + 59i along b and 16 + 48i along c.", "The remaining notes are on the crystal's structure and ground state.", "Learned potentials relaxed some other structures of this formula and put them higher, and DFT didn't calculate them, so one may still be lower."]}, "run_times": {"this_property": ["r²SCAN single point with independent-particle optics (5 atoms, 576 k-points, 288-point k-mesh for the optics, 96 bands, k·p interpolation between the k-points): 60 s on 4 vCPUs (AMD EPYC)."]}}